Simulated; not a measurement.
{"reaction": "[YF₅(H₂O)]²⁻ + F⁻ ⇌ [YF₆]³⁻ + H₂O", "what": "Binding of F⁻, to give Y(III) with 6 × fluoride, at a net charge of −3", "ligand": {"name": "fluoride", "as_a_neutral_molecule": "HF", "SMILES_without_its_movable_protons,_and_with_its_donors_numbered": "[F-:1]"}, "about": "An equilibrium in water at 25 °C and infinite dilution, of the sort that decides what wet etches, cleans and polishes dissolve and keep in solution. A complex here has one central atom, and is given in its lowest form found, with whatever number of bound waters that has. Ions and ligands are crossed to fill series, so many of these species would really precipitate, polymerise or react further, or form too slowly to be seen, and none of that is considered.", "series": ["Binding of F⁻, to give M(III) with 6 × fluoride, at a net charge of −3", "Binding of L, with a charge of −1, to give Y(III) with 6 × L, at a net charge of −3", "Binding of F⁻, to give Y(III) with n × fluoride, at a net charge of +3 − n"], "method": {"solvent": "There are two models of the water, both inside a continuum. The fuller one gives each solute 12 explicit outer waters, beyond any that are bound to its centre. The other has no outer waters. The continuum has no hydrogen bonds, and hydrates small or highly charged ions too weakly, so without outer waters a reaction that neutralises charge is often too favourable by many powers of ten.", "structures": "The learned potential OrbMol-v2, with a cheap continuum and corrections from DFT, searched the number of bound waters, the donors, the protons' places, the shape and the conformation. The lowest forms were then relaxed in B3LYP-D4 by PySCF, in C-PCM water with SMD's radii, with def2-SVP on H to F, def2-TZVP on heavier atoms (less the main groups' f functions), and diffuse functions on N, chalcogens and halogens. They were ranked by their free energy in ωB97M-V, the main method, less 8 kJ/mol for each bound water, which is our estimate of its gain from outer waters. The lowest was given outer waters, as were any close second and any likely form with one or two more bound waters, which may last only among outer ones. The lowest of those was then taken, by that method and the potential's vibrations, or by DFT's own where those were in doubt. It's used in every method. The model with no outer waters uses the form from which that cluster was begun, which needn't be its own lowest. Except under its clusters, a species is described below as it is with no outer waters.", "outer_waters": "The learned potential searched about 250 arrangements of the outer waters on that form, and B3LYP-D4 relaxed the whole of the likeliest cluster in which the solute keeps its protons and ligands. Its vibrations are from one-sided differences of DFT's forces, less the potential's estimate of their anharmonic error. A solute X has the chemical potential of X(H₂O)₁₂, less that of (H₂O)₁₂ at a twelfth of the liquid's concentration. One minimum so stands for the liquid's many arrangements. Bound waters may come off as it relaxes, which leaves more than 12 outer ones, and those further ones are subtracted at water's own chemical potential. The solute's conformation isn't searched again among the waters, so it may keep an inner hydrogen bond that they would really open. A free ligand, or an ion with only water's ligands, usually has the mean of two or three independent searches. Any CCSD(T) value with outer waters is ωB97M-V's, plus what CCSD(T) changes in the reaction without them, in which each proton is for this counted as H₃O⁺ less H₂O. There is none if a species has another form among the waters.", "free_energies": "All methods share the terms for nuclear motion: a rigid rotor with B3LYP-D4's unscaled harmonic vibrations, from differences of its forces, with Grimme's free-rotor entropy for modes under about 100 cm⁻¹. Small imaginary wavenumbers, which waters' nearly free turns often give, count as real. The terms include the spin's multiplicity and the symmetry number, which for a complex and its clusters is that of its donors on the nearest ideal polyhedron, halved if it's chiral and its ligand isn't. A linear complex has the whole molecule's, if that is larger. Other forms, conformers and orbital degeneracy aren't counted. Solutes are at 1 mol/L, and water is the pure liquid.", "stand_ins": "So it searched again, with a closed-shell element standing in for the centre, for the forms and outer waters of [YF₅(H₂O)]²⁻, and for the forms and outer waters of [YF₆]³⁻. DFT relaxed both results with the real element, and the second was taken if it was clearly lower or a new form.", "energies": "Final energies are single points by PySCF, in the def2-TZVPD basis with density fitting, in SMD's continuum of water at 25 °C, with SMD18's radii for Br and I and at least 2 Å for each metal. Elements past Kr have def2's scalar-relativistic core potentials, and there is no other relativity, no spin–orbit coupling and no counterpoise correction. The second continuum is C-PCM, with 1.2 times the van der Waals radii (1.32 Å for H, and at least 2.4 Å for metals) and no surface tensions. The values in a vacuum are on the same structures. There most ions with two or more negative charges don't bind their last electrons, which only the basis holds in.", "water": "With outer waters, a water molecule's chemical potential is the step from (H₂O)₁₂ to (H₂O)₁₃, by the means of about 16 searches of each. Without them, it's that of one molecule in the continuum, at 55.34 mol/L.", "properties": "Charges, spins and Wiberg's bond orders are of ωB97M-V's orbitals in SMD, in intrinsic atomic orbitals that are built on the free atoms' Hartree–Fock orbitals. The frontier levels are that calculation's too, where the lowest empty one is often a diffuse state, and the dipole is about the centre of mass.", "tests": "Of 464 species that were searched again with twice the starts, 13 came out over 14 kJ/mol lower with outer waters, which is 2.5 powers of ten in a constant, and 13 as much higher. The largest fall was 25 kJ/mol. Of 925 searches of outer waters on ions that had several, 1 ended over 25 kJ/mol above their middle one, or the lower of two. Such a stray is left out, but wouldn't be noticed in a complex with a ligand, which nearly always has only one. In 189 reactions with no outer waters, ωB97M-V/def2-QZVPPD was 2.9 kJ/mol from the main method on average (4.2% of their free energies' mean size). In 189 reactions with no outer waters, ωB97M-V by Psi4 was 0.9 kJ/mol from the main method on average (1.3% of their free energies' mean size).", "runs": "The runs below include those on rival forms, whose warnings needn't apply to the forms that are used."}, "results": [{"model": "with 12 outer waters", "equation": "[YF₅(H₂O)]²⁻ + F⁻ ⇌ [YF₆]³⁻ + H₂O", "known_error": "Against 553 binding constants that were measured, or follow from measured constants, ωB97M-V's values with 12 outer waters were 2.5 powers of ten off on average (50% of their mean size), with a mean error of +1.8. The other methods' average misses were: PBE0-D3(BJ) 3.3, r²SCAN-D4 2.9, CCSD(T) 2.5 (on 131). Between like-charged cases that differ only in the ion or the ligand, the 2741 changes were off by 67% of their measured mean size, and 92% of the 1754 of a power of ten or more had the right sign. Within one oxidation state, the 2708 changes were off by 67% of their measured mean size, and 92% of the 1736 of a power of ten or more had the right sign. The check of ωB97M-V, whose marks were 2 powers of ten, 50% and 85%, was missed. For the 270 with a ligand that we class, like this one, as binding by one donor, the mean error was +0.3, with a standard deviation of 1.9. For the 5 with this ion, the mean error was +0.7, with a standard deviation of 1.1. For the 44 with this ligand, the mean error was +0.1, with a standard deviation of 1.5. Too few have this case's charges to give an error for those.", "scatter": "Independent searches of one solute's outer waters scatter by about 6 kJ/mol, which here is a standard deviation of about 1.5 in the value.", "log₁₀ K of binding": {"ωB97M-V": 1.0, "PBE0-D3(BJ)": 0.6, "r²SCAN-D4": 0.7}, "agreement": "The 3 methods agree in sign, and span 0.4, or 40% of ωB97M-V's value. They share the structures and the model of the water, whose errors aren't in that spread."}, {"model": "with no outer waters", "equation": "[YF₅(H₂O)]²⁻ + F⁻ ⇌ [YF₆]³⁻ + H₂O", "known_error": "Against 553 binding constants that were measured, or follow from measured constants, ωB97M-V's values with no outer waters were 9.3 powers of ten off on average (185% of their mean size), with a mean error of +9.3. The other methods' average misses were: PBE0-D3(BJ) 10.0, r²SCAN-D4 10.1, LC-ωPBE-D3(BJ) 10.4, CCSD(T) 9.1 (on 188). Between like-charged cases that differ only in the ion or the ligand, the 2741 changes were off by 121% of their measured mean size, and 93% of the 1754 of a power of ten or more had the right sign. Within one oxidation state, the 2708 changes were off by 120% of their measured mean size, and 93% of the 1736 of a power of ten or more had the right sign. The check of ωB97M-V, whose marks were 2 powers of ten, 50% and 85%, was missed. For the 270 with a ligand that we class, like this one, as binding by one donor, the mean error was +6.9, with a standard deviation of 5.1. For the 5 with this ion, the mean error was +8.9, with a standard deviation of 4.3. For the 44 with this ligand, the mean error was +14.4, with a standard deviation of 3.7. Too few have this case's charges to give an error for those.", "log₁₀ K of binding": {"ωB97M-V": 7.8, "PBE0-D3(BJ)": 7.4, "r²SCAN-D4": 8.3, "LC-ωPBE-D3(BJ)": 7.2}, "agreement": "The 4 methods agree in sign, and span 1.1, or 14% of ωB97M-V's value. They share the structures and the model of the water, whose errors aren't in that spread.", "in_another_continuum": {"ωB97M-V in C-PCM": 7.7}}], "free_energy's_parts_kJ_per_mol": {"ωB97M-V energy in a vacuum": 509.1, "ωB97M-V SMD solvation": -561.1, "B3LYP-D4 nuclear motion, with spin and symmetry": 7.7, "total with no outer waters": -44.4, "ωB97M-V change to the model with outer waters": 38.9, "total with 12 outer waters": -5.5}, "species": [{"species": "[YF₅(H₂O)]²⁻", "spin": "singlet", "coordination_number": 6, "shape": "octahedral", "opposite_each_other": ["F and F", "F and F", "F and H₂O"], "bonds_to_the_centre": [{"donor": "F", "B3LYP-D4_lengths_Å": [2.149, 2.179, 2.18, 2.184, 2.185], "ωB97M-V_bond_orders": [0.55, 0.49, 0.49, 0.49, 0.49]}, {"donor": "H₂O", "B3LYP-D4_lengths_Å": [2.502], "ωB97M-V_bond_orders": [0.24]}], "ωB97M-V_charges_e": {"Y": 1.41, "F, on average": -0.71, "H₂O": 0.13}, "most_positive_proton": {"on": "O", "ωB97M-V_charge_e": 0.428, "B3LYP-D4_bond_length_Å": 0.971}, "ωB97M-V_levels_eV": {"highest filled": -11.167, "lowest empty": 0.772}, "ωB97M-V_dipole_D": 8.81, "ωB97M-V_SMD_solvation_energy_kJ_per_mol": -904.3, "B3LYP-D4_zero_point_energy_kJ_per_mol": 77.8, "symmetry_number": 4, "searched": {"relaxations by the learned potential": 704, "constitutions ranked by DFT": 26, "forms that DFT began to relax": 22}, "other_forms": [{"form": "[YF₅(H₂O)₂]²⁻", "spin": "singlet", "shape": "pentagonal bipyramidal", "donors": {"F": 5, "H₂O": 2}, "free_energy_above_it_with_no_outer_waters_kJ_per_mol": {"ωB97M-V": 16.0, "PBE0-D3(BJ)": 16.1, "r²SCAN-D4": 8.4, "LC-ωPBE-D3(BJ)": 21.0}}, {"form": "[YF₅]²⁻", "spin": "singlet", "shape": "trigonal bipyramidal", "donors": {"F": 5}, "free_energy_above_it_with_no_outer_waters_kJ_per_mol": {"ωB97M-V": 5.5, "PBE0-D3(BJ)": -1.4, "r²SCAN-D4": 5.1, "LC-ωPBE-D3(BJ)": 0.0}}], "forms_compared_with_outer_waters": {"about": "Each is from its own search, and as DFT left it. Their free energies are by ωB97M-V and the learned potential's vibrations, and are unsure by about 10 kJ/mol. ", "forms": [{"form": "[YF₅(H₂O)]²⁻", "spin": "singlet", "shape": "octahedral", "donors": {"F": 5, "H₂O": 1}, "free_energy_kJ_per_mol": 0}, {"form": "[YF₅(H₂O)₂]²⁻", "spin": "singlet", "shape": "capped trigonal prismatic", "donors": {"F": 5, "H₂O": 2}, "free_energy_kJ_per_mol": 26}, {"form": "[YF₅(H₂O)₂]²⁻", "spin": "singlet", "shape": "pentagonal bipyramidal", "donors": {"F": 5, "H₂O": 2}, "free_energy_kJ_per_mol": 32}]}, "its_clusters_with_outer_waters": [{"hydrogen_bonds_given_to_the_outer_waters": 2, "hydrogen_bonds_taken_from_them": 11, "ωB97M-V_charge_on_them_e": -0.46, "B3LYP-D4_bonds_to_the_centre_Å": {"F": [2.147, 2.186, 2.19, 2.203, 2.233], "H₂O": [2.47]}, "ωB97M-V_chemical_potential_less_that_with_no_outer_waters_kJ_per_mol": -70.7}]}, {"species": "F⁻", "spin": "singlet", "ωB97M-V_most_negative_donor's_charge_e": -1.0, "ωB97M-V_levels_eV": {"highest filled": -10.196, "lowest empty": 3.901}, "ωB97M-V_dipole_D": 0.0, "ωB97M-V_SMD_solvation_energy_kJ_per_mol": -358.7, "B3LYP-D4_zero_point_energy_kJ_per_mol": 0.0, "symmetry_number": 1, "its_clusters_with_outer_waters": [{"hydrogen_bonds_given_to_the_outer_waters": 0, "hydrogen_bonds_taken_from_them": 5, "ωB97M-V_charge_on_them_e": -0.36, "ωB97M-V_chemical_potential_less_that_with_no_outer_waters_kJ_per_mol": -73.5}, {"hydrogen_bonds_given_to_the_outer_waters": 0, "hydrogen_bonds_taken_from_them": 4, "ωB97M-V_charge_on_them_e": -0.35, "ωB97M-V_chemical_potential_less_that_with_no_outer_waters_kJ_per_mol": -68.4}, {"hydrogen_bonds_given_to_the_outer_waters": 0, "hydrogen_bonds_taken_from_them": 4, "ωB97M-V_charge_on_them_e": -0.33, "ωB97M-V_chemical_potential_less_that_with_no_outer_waters_kJ_per_mol": -70.5}]}, {"species": "[YF₆]³⁻", "spin": "singlet", "coordination_number": 6, "shape": "octahedral", "bonds_to_the_centre": [{"donor": "F", "B3LYP-D4_lengths_Å": [2.204, 2.204, 2.204, 2.204, 2.204, 2.205], "ωB97M-V_bond_orders": [0.47, 0.47, 0.47, 0.47, 0.47, 0.47]}], "ωB97M-V_charges_e": {"Y": 1.36, "F, on average": -0.73}, "ωB97M-V_levels_eV": {"highest filled": -10.999, "lowest empty": 0.958}, "ωB97M-V_dipole_D": 0.02, "ωB97M-V_SMD_solvation_energy_kJ_per_mol": -1793.3, "B3LYP-D4_zero_point_energy_kJ_per_mol": 19.9, "B3LYP-D4_symmetric_stretch_of_the_bonds_to_the_centre_cm⁻¹": 413, "symmetry_number": 24, "searched": {"relaxations by the learned potential": 704, "constitutions ranked by DFT": 18, "forms that DFT began to relax": 18}, "B3LYP-D4_harmonic_wavenumbers_cm⁻¹": "86 95 100 140 145 146 156 159 162 334 334 354 354 356 412", "B3LYP-D4_atoms_Å": "Y 0.000 0.000 0.000; F 1.182 1.420 1.202; F -1.181 -1.420 -1.203; F -1.727 0.313 1.332; F 0.689 -1.658 1.279; F -0.688 1.656 -1.281; F 1.727 -0.314 -1.333", "its_clusters_with_outer_waters": [{"hydrogen_bonds_given_to_the_outer_waters": 0, "hydrogen_bonds_taken_from_them": 12, "ωB97M-V_charge_on_them_e": -0.75, "B3LYP-D4_bonds_to_the_centre_Å": {"F": [2.178, 2.199, 2.21, 2.212, 2.218, 2.242]}, "ωB97M-V_chemical_potential_less_that_with_no_outer_waters_kJ_per_mol": -111.7}], "the_first_cluster's_B3LYP-D4_atoms_Å": "Y 0.000 0.000 0.000; F 0.744 1.466 1.489; F -0.988 -1.463 -1.276; F -1.799 -0.018 1.284; F 1.042 -1.675 1.002; F -0.703 1.691 -1.218; F 1.850 0.003 -1.266; O 2.767 3.010 0.790; H 1.985 2.519 1.141; H 3.380 2.271 0.576; O -0.509 -3.513 2.122; H 0.149 -2.897 1.718; H -1.215 -3.551 1.435; O 2.731 -2.453 -1.929; H 2.402 -1.559 -1.681; H 2.458 -3.019 -1.193; O 2.363 1.752 -3.252; H 2.071 2.539 -2.738; H 2.259 1.031 -2.591; O -4.034 -1.423 1.212; H -4.248 -1.630 2.134; H -3.230 -0.847 1.261; O 1.076 0.440 3.936; H 0.950 0.900 3.072; H 0.338 -0.210 3.946; O 4.035 0.543 0.288; H 3.797 0.074 1.120; H 3.292 0.325 -0.316; O -1.208 -1.228 3.640; H -0.987 -2.107 3.257; H -1.474 -0.714 2.844; O 1.234 3.613 -1.480; H 1.821 3.460 -0.703; H 0.496 2.975 -1.353; O 3.110 -0.954 2.499; H 2.405 -1.324 1.915; H 2.578 -0.441 3.146; O -2.367 -3.348 0.020; H -3.055 -2.789 0.444; H -1.844 -2.697 -0.510; O -0.414 1.354 -3.893; H 0.560 1.461 -3.891; H -0.634 1.457 -2.941"}], "run_times": ["a search by a learned potential (OrbMol-v2, with a cheap continuum), with single points by B3LYP-D4 in C-PCM water in PySCF, 3 runs (3 to 12 atoms): 18 to 124 s each on 8 vCPUs (AMD EPYC).", "relaxation of the likeliest forms by B3LYP-D4 in C-PCM water, in PySCF, 5 runs (3 to 9 atoms): 17 to 394 s each on 4 vCPUs (AMD EPYC, Intel Xeon).", "a search by a learned potential (OrbMol-v2, with a cheap continuum), with single points and forces by B3LYP-D4 in C-PCM water in PySCF, 2 runs (16 to 18 atoms): 169 to 211 s each on 8 vCPUs (AMD EPYC).", "relaxation of the likeliest forms by B3LYP-D4 in C-PCM water, in PySCF, 4 runs (16 to 18 atoms): 333 to 532 s each on 8 vCPUs (AMD EPYC).", "a search by a learned potential (OrbMol-v2, with a cheap continuum and a closed-shell stand-in for the centre), with single points by B3LYP-D4 in C-PCM water in PySCF, 2 runs (10 to 12 atoms): 90 to 93 s each on 8 vCPUs (AMD EPYC).", "a search by a learned potential (OrbMol-v2, with a cheap continuum and a closed-shell stand-in for the centre), with single points and forces by B3LYP-D4 in C-PCM water in PySCF, 2 runs (16 to 18 atoms): 277 to 297 s each on 8 vCPUs (AMD EPYC).", "vibrations by B3LYP-D4 in C-PCM water, in PySCF, 4 runs (3 to 9 atoms): 5 to 275 s each on 4 vCPUs (AMD EPYC, Intel Xeon).", "def2-TZVPD single points in PySCF, in four functionals in SMD water, and in ωB97M-V also in C-PCM and a vacuum, 8 runs (1 to 12 atoms): 8 to 224 s each on 4 vCPUs (AMD EPYC, Intel Xeon).", "vibrations by B3LYP-D4 in C-PCM water, in PySCF (12 atoms): 116 s on 16 vCPUs (AMD EPYC).", "a search for forms with more bound waters by a learned potential (OrbMol-v2, with a cheap continuum), with single points by B3LYP-D4 in C-PCM water in PySCF, 2 runs (13 to 18 atoms): 65 to 77 s each on 8 vCPUs (AMD EPYC).", "a search of outer waters by a learned potential (OrbMol-v2, with a cheap continuum), 8 runs (37 to 54 atoms): 409 to 1,040 s each on 32 vCPUs (AMD EPYC, Intel Xeon).", "relaxation with outer waters by B3LYP-D4 in C-PCM water, in PySCF, 13 runs (37 to 54 atoms): 219 to 1,654 s each on 16 vCPUs (AMD EPYC, Intel Xeon).", "a search of outer waters by a learned potential (OrbMol-v2, with a cheap continuum), with a closed-shell stand-in for the centre, 5 runs (43 to 54 atoms): 469 to 1,802 s each on 32 vCPUs (AMD EPYC, Intel Xeon).", "def2-TZVPD single points in PySCF, in three functionals in SMD water, 4 runs (43 to 49 atoms): 555 to 1,020 s each on 16 vCPUs (AMD EPYC, Intel Xeon).", "def2-TZVPD single points in PySCF, in three functionals in SMD water (54 atoms): 745 s on 32 vCPUs (AMD EPYC).", "vibrations with outer waters by B3LYP-D4 in C-PCM water, in PySCF, 6 runs (37 to 45 atoms): 590 to 1,998 s each on 32 vCPUs (AMD EPYC).", "single point by B3LYP-D4 in C-PCM water, in PySCF (1 atoms): 10 s on 4 vCPUs (AMD EPYC).", "def2-TZVPD single points in PySCF, in three functionals in SMD water, 3 runs (37 atoms): 510 to 528 s each on 8 vCPUs (AMD EPYC)."]}